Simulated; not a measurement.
{"material": "amorphous Y₄₅Ta₂₄Ti₂₂Sc₉ oxide", "nominal_atomic_percent": {"O": 64.91, "Sc": 3.16, "Ta": 8.42, "Ti": 7.72, "Y": 15.79}, "how_its_cells_were_made": "The learned potential PET-MAD-S 1.6 cooled 6 melts of about 101 atoms (starting temperature 3700 to 4400 K) at 81 to 96 K/ps, with its pressure corrected to DFT's, to 45% of their starting temperature, and then to 300 K in a few ps. VASP, in r²SCAN+rVV10 without spin, then relaxed each glass's atoms and volume at 0 K. Springs kept the hot anions from pairing. So fast a quench leaves more disorder than a real glass has, and the composition may really crystallise or unmix.", "cell": "Number 2 of 6. One cell's values scatter about the glass's.", "atoms_in_the_cell": {"O": 66, "Sc": 4, "Ta": 8, "Ti": 8, "Y": 16}, "structure": {"method": "A learned potential's quench, last relaxed in r²SCAN+rVV10 by our DFT code.", "cubic_cell_side_angstrom": 11.082, "positions_angstrom": {"O": [[1.9, 1.22, 1.61], [8.4, 0.22, 4.52], [0.35, 3.27, 2.73], [9.26, 4.72, 1.59], [0.17, 7.28, 0.95], [10.87, 0.7, 8.25], [2.58, 1.28, 7.04], [3.45, 5.53, 0.06], [7.84, 0.16, 6.99], [2.83, 7.8, 9.72], [9.81, 9.37, 7.16], [5.42, 6.07, 1.46], [6.84, 4.11, 5.89], [3.04, 1.59, 4.18], [1.53, 2.53, 10.12], [3.05, 8.26, 5.44], [0.32, 10.08, 1.35], [0.21, 6.77, 9.55], [5.09, 8.15, 3.67], [4.78, 8.68, 7.81], [8.15, 7.23, 3.17], [2.94, 6.28, 7.52], [5.08, 2.02, 7.32], [4.35, 2.44, 0.13], [0.98, 10.58, 5.7], [7.88, 6.25, 7.85], [3.52, 3.88, 8.73], [7.86, 0.95, 1.51], [7.58, 3.05, 3.13], [10.35, 1.92, 0.44], [3.21, 10.09, 2.99], [0.73, 4.67, 0.23], [2.81, 7.89, 1.43], [5.93, 0.05, 2.8], [2.79, 6.21, 3.37], [7.63, 8.73, 8.74], [8.47, 6.76, 10.47], [6.38, 8.49, 1.12], [4.83, 10.76, 0.45], [4.94, 3.43, 2.58], [4.3, 3.86, 5.21], [0.93, 4.03, 5.36], [6.45, 4.23, 0.06], [6.26, 5.61, 3.9], [9.98, 9.25, 10.02], [9.0, 4.32, 10.0], [2.62, 3.87, 1.69], [5.82, 6.59, 9.52], [5.71, 6.7, 6.49], [0.1, 6.02, 3.13], [2.31, 10.86, 9.22], [9.47, 3.19, 7.03], [6.54, 4.07, 8.51], [5.96, 1.82, 4.72], [8.37, 1.82, 9.31], [9.79, 8.98, 4.64], [1.12, 8.65, 3.62], [9.35, 4.74, 4.81], [7.39, 10.48, 10.56], [8.83, 9.58, 1.58], [0.39, 4.39, 8.11], [10.31, 0.69, 2.98], [1.41, 8.95, 7.72], [10.39, 6.52, 6.5], [7.19, 8.6, 5.8], [4.63, 10.71, 5.75]], "Sc": [[10.17, 5.8, 11.07], [5.02, 8.74, 5.72], [8.22, 8.66, 10.93], [1.78, 6.02, 1.61]], "Ta": [[7.31, 1.21, 3.42], [1.08, 2.74, 0.89], [2.97, 8.23, 3.41], [1.36, 11.01, 7.59], [6.35, 7.12, 2.71], [10.63, 4.56, 6.41], [8.55, 9.87, 5.81], [4.62, 4.15, 0.84]], "Ti": [[7.34, 5.18, 9.62], [10.19, 4.57, 3.15], [3.04, 7.99, 7.92], [6.4, 7.55, 8.08], [6.45, 10.47, 1.02], [9.95, 0.09, 1.42], [5.96, 3.77, 4.33], [4.2, 1.31, 5.8]], "Y": [[7.36, 2.36, 7.34], [10.19, 8.16, 2.64], [4.78, 4.68, 7.21], [4.01, 1.02, 2.1], [1.99, 5.25, 9.36], [0.54, 8.38, 5.75], [10.41, 2.71, 9.1], [1.27, 11.08, 3.54], [8.22, 2.99, 0.64], [2.54, 3.86, 3.92], [0.97, 8.8, 10.64], [8.82, 10.81, 8.87], [7.75, 6.15, 5.53], [3.55, 1.8, 9.15], [4.5, 7.56, 0.03], [9.64, 7.51, 8.43]]}}, "density": {"method": "The volume that VASP's r²SCAN+rVV10 gave after the learned potential's quench.", "known_error": "It was 4% from the measured density (root mean square) in 45 oxide glasses and dense films.", "g_per_cm3": 5.48}, "thermal_conductivity": {"method": "Calculated by the harmonic theory of Allen and Feldman, in r²SCAN+rVV10 without spin, by our plane-wave PAW DFT code. That relaxed the cell's atoms again at its volume, to 0.003 eV/Å, and found its force constants by perturbation theory, at 500 eV and Γ. They were interpolated to 4×4×4 wavevectors, with the long-ranged forces of the Born charges. A mode's diffusivity sums its couplings to the others by the heat flux, and we gave that sum's delta function a Gaussian's standard deviation of 1.1 meV, which is four spacings of the lower half of the modes. The modes have Bose–Einstein statistics, and the structure is frozen at every temperature. Anharmonicity, the long free paths of sound waves, any electrons' heat and a film's interfaces are left out.", "known_error": "It usually reads low, and it failed its check on films. For about 55 bulk oxide glasses at room temperature, it gave a median 0.8 of the measured value, and 0.65 to 1.1 for eight in ten. About a quarter of those were measured as diffusivities, which we multiplied by our own heat capacities. For 19 oxide and nitride films the median was 0.8 too, but that range was 0.5 to 1.6, and it predicted the changes between one laboratory's films no better than assuming none. In–Zn and In–Ga–Zn oxides read 0.45 to 0.75, and no oxide of Hf or Zr could be checked. Other temperatures are nearly unchecked, and the cold values can be much lower still, as Si₃N₄'s was at 100 K.", "at_300_k_w_per_m_k": 0.845, "along_x_y_and_z_at_300_k_w_per_m_k": [0.833, 0.852, 0.85], "by_temperature_w_per_m_k": {"100 K": 0.421, "150 K": 0.585, "200 K": 0.702, "250 K": 0.786, "300 K": 0.845, "400 K": 0.92, "500 K": 0.961, "600 K": 0.986}}, "dielectric_response": {"method": "Perturbation theory in r²SCAN+rVV10 by our DFT code, on a shifted 2×2×2 mesh, with the ions' part from the harmonic modes at Γ. One soft mode can dominate that part in a cell.", "known_error": "These weren't themselves checked against measurements. In 356 oxide cells both constants were a median 2% above those of a method in VASP, whose static constant erred by about 25% against measured oxides. That one was 1.6 to 1.8 times too high for five of nine films with much La or Zr, and only 0.4 to 0.6 of the four highest measured constants, those of Nb₂O₅, SrTa₂O₆, LaLuO₃ and a bismuth borate.", "electronic_dielectric_constant": 4.17, "static_dielectric_constant": 19.4, "mean_born_charges_e": {"O": -2.41, "Sc": 3.75, "Ta": 5.63, "Ti": 4.41, "Y": 3.96}}, "run_times": ["r²SCAN+rVV10 relaxation, perturbation theory with a field and Allen–Feldman sums in our DFT code (102 atoms): 631 s on 16 vCPUs (AMD EPYC)."]}